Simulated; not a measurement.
{"formula": "Zn3Sb4O6F6", "space_group": "I-43m", "property": "piezoelectric response", "method": {"name": "r²SCAN, from the Berry phases and stresses of strained cells, the Born charges and the vibrations at Γ, at 0 K", "program": "dft", "known_error": "In our tests of r²SCAN on three crystals like wurtzite, d₃₃ was 2 to 20% from the measured one, and a soft crystal's coefficients, or those whose electrons' and atoms' parts largely cancel, can be much further off."}, "notes": ["The values leave out spin–orbit coupling.", "The remaining notes are on the crystal's structure and ground state.", "The gap in r²SCAN is typically 20 to 30% too narrow, by our tests."], "structure": {"cell": {"a": 8.166}, "sites": [["Zn", "6b", 0, 0.5, 0.5], ["Sb", "8c", 0.1608, 0.1608, 0.1608], ["O", "12e", 0.2498, 0, 0], ["F", "12d", 0.25, 0.5, 0]], "relaxed_in": "r²SCAN", "starting_structure": "a measured one from the Crystallography Open Database"}, "values": {"largest_longitudinal_e_C_per_m2": null, "largest_longitudinal_d_pC_per_N": null, "largest_shear_d_pC_per_N": null, "size_of_hydrostatic_d_pC_per_N": null, "largest_longitudinal_g_mV_m_per_N": null, "largest_thickness_coupling_k2_percent": null, "largest_shear_thickness_coupling_k2_percent": null, "largest_clamped_film_e31f_C_per_m2": null, "largest_harvesting_figure_GPa": null, "e_C_per_m2": null, "d_pC_per_N": null}, "ground_state": {"method": "r²SCAN", "program": "dft", "energy_above_hull_meV_per_atom": 0, "magnetic_order": "none"}, "notes_on_the_results": {"notes": ["No reliable coefficients were found. A vibration at Γ is imaginary, at 40i cm⁻¹, so in r²SCAN the crystal would distort, unless zero-point motion or heat holds it. The response to a strain is given only at a minimum. That vibration's kinetic energy is 57% F, 29% Sb and 13% O. Moving the atoms along the vibration at 40i cm⁻¹ would lower the space group to I-4, R3 or Cm, or further, depending on how its components are combined."]}, "run_times": {"this_property": ["r²SCAN DFPT Γ-point phonons, permittivity and Born charges with their ground state (19 atoms, 32 k-points, 128-point k-mesh for the field's response in a reduced basis): 4.2 min on 16 vCPUs (Intel Xeon)."]}}